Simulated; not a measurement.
{"formula": "Rb2PdBr4", "space_group": "P4/mmm", "property": "effective masses", "method": {"name": "r²SCAN+rVV10 without spin–orbit coupling or phonons, as the bare bands' conductivity masses, averaged over each edge's carriers at 300 K", "program": "The DFT code and BoltzTraP2 26.3.1"}, "notes": ["A carrier's mass is the harmonic mean over directions.", "The distance to the next band is the least at one k-point, among the states within 0.1 eV of the edge.", "Spin–orbit coupling splits a degenerate valence top, and can make the holes' density-of-states mass lighter.", "The remaining notes are on the crystal's structure and ground state.", "In our tests on compounds of Rh, Ir, Pd, Pt or Au with oxygen or a halogen, the gap in r²SCAN+rVV10 was typically 30 to 50% narrower than HSE06's, which may itself be too wide."], "caution": "Some of these results are doubtful; see the notes after them.", "structure": {"cell": {"a": 7.51, "c": 4.458}, "sites": [["Rb", "2e", 0, 0.5, 0.5], ["Pd", "1a", 0, 0, 0], ["Br", "4j", 0.2315, 0.2315, 0]], "relaxed_in": "r²SCAN+rVV10", "starting_structure": "a calculated one, made by putting other elements into a structure from the Materials Project or the Crystallography Open Database and relaxing it with the learned potential PET-OMat"}, "values": {"electron_mass_mₑ": 0.9, "electron_masses_by_direction_mₑ": {"in the ab plane": 0.62, "along c": 8.7}, "electron_density_of_states_mass_mₑ": 1.4, "effective_density_of_conduction_states_at_300_K_per_cm3": 4.1e+19, "conduction_bottom_at": "M", "distance_to_the_next_conduction_band_eV": 4.05, "hole_mass_mₑ": 5.6, "hole_masses_by_direction_mₑ": {"in the ab plane": 14, "along c": 2.5}, "hole_density_of_states_mass_mₑ": 12, "effective_density_of_valence_states_at_300_K_per_cm3": 9.8e+20, "valence_top_at": "M", "distance_to_the_next_valence_band_eV": 0.0}, "ground_state": {"method": "r²SCAN+rVV10", "program": "dft", "energy_above_hull_meV_per_atom": 0, "magnetic_order": "none"}, "notes_on_the_results": {"notes": ["Two bands meet at the valence top, to within 5 meV.", "The gap of these bands, 1.50 eV, is well under HSE06's with spin–orbit coupling, 2.56, so their edges may be other states than the real ones, or have other shapes."], "on_the_method": {"known_error": "We have no test on bands as narrow as its holes', whose masses depend strongly on the functional, and whose real carriers often hop as small polarons."}}, "run_times": {"this_property": ["r²SCAN+rVV10 single point with band energies, 2 runs (7 atoms, 45 k-points): 4 s (bands at 1 k-point) and 8 s (bands at 33 k-points) on 4 vCPUs (Intel Xeon).", "r²SCAN+rVV10 single point with band energies, 4 runs (7 atoms, 45 k-points): from 6 s (bands at 162 k-points) to 10 s (bands at 155 k-points) on 16 vCPUs, summing to 33 s.", "BoltzTraP2, band interpolation and Boltzmann transport (7 atoms, 5 bands, 314 irreducible k-points): 4 s on 4 vCPUs (AMD EPYC).", "Together these used 9.9 vCPU-minutes."]}}